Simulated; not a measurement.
{"formula": "Ba2Cu3O4Cl2", "space_group": "I4/mmm", "property": "sound speeds, the Debye temperature, and rough estimates of the thermal conductivity", "method": {"name": "Christoffel's equation for sound, starting from the crystal as relaxed in PBE+D3", "program": "dft", "in_general": "The elastic constants, from strained cells in the ground state's own method, give the speeds and the Debye temperature. Cahill's model gives the conductivity of a glass, and Slack's formula a rough one for the crystal, with no scattering calculated and the anharmonicity guessed from Poisson's ratio. In our test on 51 measured crystals, with r²SCAN's elastic constants, Slack's was typically off by a factor of 2.6, either way. The ground state's own program gives the stresses. Our own scripts fit the elastic constants to them, and apply the published formulas.", "caveats": ["The ground state's runs didn't search the filling of the open d or f shell, so a state of lower energy, perhaps with a gap, may have been missed."]}, "structure": {"cell": {"a": 5.531, "c": 13.795}, "sites": [["Ba", "4e", 0, 0, 0.3594], ["Cu", "2a", 0, 0, 0], ["Cu", "4c", 0, 0.5, 0], ["O", "8h", 0.2451, 0.2451, 0], ["Cl", "4d", 0, 0.5, 0.25]], "relaxed_in": "PBE+D3", "starting_structure": "a measured one from the Crystallography Open Database"}, "values": {"longitudinal_sound_speed_of_a_polycrystal_in_km/s": null, "shear_sound_speed_of_a_polycrystal_in_km/s": null, "Debye_mean_of_the_sound_speeds_in_km/s": null, "highest_sound_speed_in_any_direction_in_km/s": null, "lowest_sound_speed_in_any_direction_in_km/s": null, "acoustic_impedance_of_a_polycrystal_in_MRayl": null, "Debye_temperature_from_the_elastic_constants_in_K": null, "least_lattice_thermal_conductivity_at_300_K_by_Cahill's_model_in_W/(m_K)": null, "lattice_thermal_conductivity_at_300_K_by_Slack's_formula_in_W/(m_K)": null}, "notes_on_the_results": {"notes": ["Sound, from the elastic constants by the DFT code's PBE+D3: not settled. A strained cell lies 0.5 meV per atom lower than it would if its stress were linear in the strain, so the stresses give no reliable elastic constants. That can happen where a strain lets an open shell's orbitals or spins settle into another state, or where the crystal is near an instability."]}, "run_times": {"this_calculation": ["PBE+D3 relaxation in a fixed cell for the elastic constants, 5 runs (11 atoms, 12×12×12 k-mesh, spin-polarised): from 50 s (3 steps) to 9.9 min (5 steps) on 16 vCPUs, summing to 27 min."]}}